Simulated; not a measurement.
{"formula": "YAl3N4", "space_group": "Cm", "property": "a dopant's or impurity's charge states, levels and formation energy", "of": {"defect": "interstitial Cr"}, "series": ["Guests between the atoms in YAl3N4 (Cm)", "Cr between the atoms in different crystals"], "results": {"r²SCAN": {"method": {"name": "r²SCAN supercell at one k-point, searched from several starting structures in PBEsol, corrected for its size, and set against HSE06's band edges", "program": "VASP 6.6.1 for the supercells and the alignment of the band edges, and our DFT code for the host's permittivities, gap in HSE06 and competing phases, with our own scripts for the search, the relaxations and the size correction", "known_error": "As it's run here, against 10 measured levels of interstitials (all in Si or Ge), this method was 0.08 eV off on average, or 7% of the gap (18% at worst), where guessing mid-gap is 27% off. Any that it didn't find in the gap (2) count as at its edge. That passed our mark. The tests of the method as it's run here weren't blind: the calculation, and our rules for which values count, were refined after results on those cases had been seen, though nothing was fitted to them. Formation energies were checked only for 8 interstitial 3d metals in Si, and were 0.43 eV (16%) from measured ones on average, and mostly too low.", "formation_energies": "They are VASP's, and aren't shifted to our DFT code's, since no repeat in that code gave one. Only one of the host's elements is set by our DFT code's formation energy of the host. VASP's PAW files here are lighter, and on 247 binary compounds such files' formation energies differed from our DFT code's by 2% on average, but by up to 0.6 eV an ion in oxides."}, "values": {"stable_charges": null, "transition_levels": null, "formation_energy_with_fermi_level_at_valence_band_top_eV": null, "formation_energy_with_fermi_level_in_mid_gap_eV": null}}, "HSE06": {"method": {"name": "HSE06 supercell at one k-point, with the atoms relaxed from where r²SCAN left them after a search in PBEsol, and corrected for its size", "program": "Our DFT code, after the semilocal runs in VASP 6.6.1, with our own scripts for the search, the relaxations and the size correction", "known_error": "As it's run here, against 9 measured levels of interstitials (all in Si or Ge), this method was 0.13 eV off on average, or 12% of the gap (28% at worst), where guessing mid-gap is 26% off. Any that it didn't find in the gap (2) count as at its edge. That missed our pass mark, since it lacked over a fifth of the levels. It gave no value for 1 more. The tests of the method as it's run here weren't blind: the calculation, and our rules for which values count, were refined after results on those cases had been seen, though nothing was fitted to them."}, "values": {"stable_charges": null, "transition_levels": null}}, "DD-RSH-CAM": {"method": {"name": "DD-RSH-CAM supercell at one k-point, with the atoms relaxed from where r²SCAN left them after a search in PBEsol, and corrected for its size", "program": "Our DFT code, after the semilocal runs in VASP 6.6.1, with our own scripts for the search, the relaxations and the size correction", "known_error": "As it's run here, against 9 measured levels of interstitials (all in Si or Ge), this method was 0.23 eV off on average, or 20% of the gap (54% at worst), and mostly too high, where guessing mid-gap is 26% off. Any that it didn't find in the gap (2) count as at its edge. That missed our pass mark, since it lacked over a fifth of the levels. It gave no value for 1 more. The tests of the method as it's run here weren't blind: the calculation, and our rules for which values count, were refined after results on those cases had been seen, though nothing was fitted to them."}, "values": {"stable_charges": null, "transition_levels": null}}}, "explaining_quantities": {"about": "These are for the first supercell, and the charges that came out stable, except those whose energy is only an estimate. Each functional relaxes from the last one's structure, and stops once it's predicted to gain under 8 meV more (16 in r²SCAN, after its first step), so distances may be a few hundredths of an Å off its own minimum, or still the last one's. One k-point can split bonds that should be equal, by as much as 6% for a soft centre in a narrow gap, and so a splitting of that size doesn't show a real distortion. A guest's move off its site may be false too. Orbitals are Kohn–Sham ones at the supercell's one k-point, which misses the band edges, and count from that functional's own valence-band top with no correction for the cell's charge, so they aren't transition levels. The nearest atoms needn't all be bonded.", "host_band_edges_on_r²SCAN's_structure_with_the_mean_potentials_aligned": {"r²SCAN": {"valence_band_top_eV": 0.0, "conduction_band_bottom_eV": 2.99}, "HSE06": {"valence_band_top_eV": -0.67, "conduction_band_bottom_eV": 3.04}}, "r²SCAN": {"moments_and_shares": "within VASP's atomic spheres", "by_charge": {"+5": {"is_settled": false, "nearest_atoms_Å": {"N": [1.75, 1.8, 1.85, 1.99]}, "largest_move_of_a_host_atom_Å": 1.89, "the_cell's_moment_μB": 1, "moment_on_the_guest_μB": 1.0, "highest_filled_orbital": {"eV": 0.15, "percent_on_the_guest": 52}, "lowest_empty_orbital": {"percent_on_the_guest": 67}}, "+3": {"is_settled": false, "nearest_atoms_Å": {"N": [1.95, 1.96, 1.96, 2.15, 2.15, 2.36], "Al": [2.3, 2.36, 2.36]}, "largest_move_of_a_host_atom_Å": 0.41, "the_cell's_moment_μB": 3, "moment_on_the_guest_μB": 2.41, "highest_filled_orbital": {"eV": -0.1, "percent_on_the_guest": 42}, "lowest_empty_orbital": {"eV": 2.28, "percent_on_the_guest": 60}}, "+2": {"is_settled": false, "nearest_atoms_Å": {"N": [1.97, 1.99, 1.99, 2.21, 2.21, 2.36], "Al": [2.26, 2.34, 2.34]}, "largest_move_of_a_host_atom_Å": 0.34, "the_cell's_moment_μB": 2, "moment_on_the_guest_μB": 1.68, "highest_filled_orbital": {"eV": 1.89, "percent_on_the_guest": 66}, "lowest_empty_orbital": {"eV": 2.78, "percent_on_the_guest": 69}}, "0": {"is_settled": false, "nearest_atoms_Å": {"N": [1.91, 2.22, 2.38], "Al": [2.33]}, "largest_move_of_a_host_atom_Å": 1.37, "the_cell's_moment_μB": 4, "moment_on_the_guest_μB": 3.14, "highest_filled_orbital": {"eV": 1.85, "percent_on_the_guest": 33}, "lowest_empty_orbital": {"eV": 3.34, "percent_on_the_guest": 9}}, "-1": {"is_settled": false, "nearest_atoms_Å": {"N": [1.87, 2.13], "Al": [2.35, 2.38]}, "largest_move_of_a_host_atom_Å": 1.23, "the_cell's_moment_μB": 3, "moment_on_the_guest_μB": 2.48, "highest_filled_orbital": {"eV": 2.56, "percent_on_the_guest": 54}, "lowest_empty_orbital": {"eV": 3.43, "percent_on_the_guest": 6}}}}, "HSE06": {"moments_and_shares": "Hirshfeld's and Voronoi's, in our DFT code", "by_charge": {"+5": {"is_settled": false, "nearest_atoms_Å": {"N": [1.72, 1.76, 1.86, 1.98]}, "the_cell's_moment_μB": 1, "moment_on_the_guest_μB": 1.07, "highest_filled_orbital": {"eV": -0.08, "percent_on_the_guest": 7}, "lowest_empty_orbital": {"eV": 1.96, "percent_on_the_guest": 55}}, "+4": {"is_settled": false, "nearest_atoms_Å": {"N": [1.83, 1.87, 1.87, 2.04]}, "largest_move_of_a_host_atom_Å": 1.03, "the_cell's_moment_μB": 2, "moment_on_the_guest_μB": 1.88, "highest_filled_orbital": {"percent_on_the_guest": 3}, "lowest_empty_orbital": {"eV": 2.36, "percent_on_the_guest": 51}}, "+3": {"is_settled": false, "nearest_atoms_Å": {"N": [1.95, 1.96, 1.96, 2.13, 2.13, 2.34], "Al": [2.31, 2.37, 2.37]}, "largest_move_of_a_host_atom_Å": 0.43, "the_cell's_moment_μB": 3, "moment_on_the_guest_μB": 2.53, "highest_filled_orbital": {"eV": -0.18, "percent_on_the_guest": 2}, "lowest_empty_orbital": {"eV": 3.43, "percent_on_the_guest": 37}}, "+2": {"is_settled": false, "nearest_atoms_Å": {"N": [1.98, 2.0, 2.01, 2.19, 2.19, 2.33], "Al": [2.27, 2.34, 2.34]}, "largest_move_of_a_host_atom_Å": 0.35, "the_cell's_moment_μB": 2, "moment_on_the_guest_μB": 1.73, "highest_filled_orbital": {"eV": 1.8, "percent_on_the_guest": 59}, "lowest_empty_orbital": {"eV": 4.04, "percent_on_the_guest": 34}}, "0": {"is_settled": false, "nearest_atoms_Å": {"N": [1.89, 2.11], "Al": [2.39, 2.49]}, "largest_move_of_a_host_atom_Å": 1.37, "the_cell's_moment_μB": 4, "moment_on_the_guest_μB": 3.55, "highest_filled_orbital": {"eV": 2.27, "percent_on_the_guest": 34}, "lowest_empty_orbital": {"eV": 4.1, "percent_on_the_guest": 19}}, "-1": {"is_settled": false, "nearest_atoms_Å": {"N": [2.14], "Al": [2.39, 2.42]}, "largest_move_of_a_host_atom_Å": 1.3, "the_cell's_moment_μB": 5, "moment_on_the_guest_μB": 3.54, "highest_filled_orbital": {"eV": 3.07, "percent_on_the_guest": 19}, "lowest_empty_orbital": {"eV": 4.29, "percent_on_the_guest": 11}}}}}, "structure": {"host": {"relaxed_in": "r²SCAN", "relaxed_by": "our DFT code", "cell": {"a": 11.845, "b": 3.271, "c": 5.736, "beta": 118.34}, "sites": [["Y", "2a", 0, 0, 0], ["Al", "2a", 0.2359, 0, 0.8852], ["Al", "2a", 0.4979, 0, 0.4855], ["Al", "2a", 0.7508, 0, 0.414], ["N", "2a", 0.053, 0, 0.6809], ["N", "2a", 0.3036, 0, 0.2896], ["N", "2a", 0.5731, 0, 0.2669], ["N", "2a", 0.7878, 0, 0.784]], "starting_structure": "an ordered model of a disordered alloy, made by putting other elements into a structure from the Materials Project or the Crystallography Open Database and relaxing it with the learned potential PET-OMat"}, "defect_in_r²SCAN": {"supercell_vectors_Å": [[0.0, -9.812, 0.0], [9.133, 0.0, 5.029], [-8.634, -4.906, 5.067]], "the_16_nearest_atoms_from_the_guest_by_charge_Å": {"+5, not settled": [["N", -0.24, 1.48, -0.9], ["N", -0.31, -1.59, -0.79], ["N", 1.68, -0.04, 0.76], ["N", -1.3, -0.2, 1.49], ["Al", -2.24, -1.37, 0.06], ["Y", 0.73, -0.09, 2.88], ["Al", 2.65, -1.72, 0.68], ["Al", 2.76, 1.56, 0.74], ["Al", 0.27, -1.68, -2.8], ["Al", 0.34, 1.56, -2.88], ["Al", -0.91, 3.18, -0.03], ["N", 1.2, -0.08, -3.22], ["Al", -2.28, 1.52, 2.24], ["N", -3.34, -0.39, -1.12], ["Al", -0.76, -3.47, 0.0], ["Y", -2.54, 1.43, -2.04]], "+3, not settled": [["N", -1.75, 0.0, 0.86], ["N", -0.43, 1.51, -1.17], ["N", -0.43, -1.51, -1.17], ["N", 0.62, -1.54, 1.36], ["N", 0.62, 1.54, 1.36], ["Al", -0.2, 0.0, 2.29], ["Al", 1.44, 1.79, -0.53], ["Al", 1.44, -1.79, -0.54], ["N", 2.11, 0.0, -1.06], ["Al", -2.07, -1.7, -0.15], ["Al", -2.07, 1.7, -0.15], ["Y", -0.72, 0.0, -2.75], ["Al", -0.27, -3.28, 1.88], ["Al", -0.27, 3.28, 1.88], ["N", -1.85, -3.27, 0.83], ["N", -1.86, 3.27, 0.83]], "+2, not settled": [["N", -1.76, 0.0, 0.88], ["N", -0.43, 1.58, -1.13], ["N", -0.43, -1.58, -1.13], ["N", 0.64, 1.58, 1.4], ["N", 0.64, -1.58, 1.4], ["Al", -0.18, 0.0, 2.25], ["Al", 1.4, -1.8, -0.5], ["Al", 1.4, 1.81, -0.5], ["N", 2.12, 0.0, -1.04], ["Al", -2.04, 1.7, -0.11], ["Al", -2.04, -1.71, -0.11], ["Y", -0.67, 0.0, -2.66], ["Al", -0.25, -3.28, 1.92], ["Al", -0.25, 3.28, 1.92], ["N", -1.85, 3.28, 0.88], ["N", -1.85, -3.28, 0.88]], "0, not settled": [["N", -1.43, -0.13, -1.25], ["N", 1.29, 1.44, 1.09], ["Al", 2.27, -0.13, 0.49], ["N", 1.3, -1.69, 1.08], ["Al", -1.98, 1.61, -0.29], ["Al", -1.97, -1.81, -0.3], ["Y", -0.41, 1.51, 2.58], ["Al", -0.62, -0.11, -3.02], ["Y", -0.39, -1.72, 2.56], ["N", -2.42, 1.54, 1.59], ["Al", 1.0, 3.14, 0.12], ["N", 3.16, -0.12, -1.04], ["N", -2.4, -1.75, 1.58], ["N", -0.84, 3.17, -0.85], ["Y", 2.17, 1.41, -2.21], ["Y", 2.16, -1.64, -2.21]], "-1, not settled": [["N", -1.32, -0.6, -1.17], ["N", 1.34, 1.03, 1.3], ["Al", 2.11, -0.7, 0.76], ["Al", -1.99, 1.3, 0.03], ["Al", -1.86, -2.12, -0.06], ["Al", 1.01, 2.69, 0.3], ["Y", -0.44, 1.08, 2.69], ["Al", -0.62, -0.53, -2.93], ["N", -0.85, 2.84, -0.7], ["N", 1.43, -2.33, 1.4], ["Y", 2.2, 0.99, -2.03], ["N", 3.0, -0.59, -0.8], ["N", -2.52, 1.17, 1.87], ["Y", -0.37, -2.11, 2.67], ["N", 0.32, 1.1, -3.3], ["Y", 2.16, -2.12, -2.03]]}}}, "notes": {"on all the methods": ["Charges from +6 to −4 were calculated, in a supercell of 72 atoms whose images lie 9.8 Å apart. There, at one mean-value k-point, away from Γ, VASP relaxed 137 defect structures with PBEsol, and then, with r²SCAN, the best at each charge that the defect held. A relaxation stops, often at its first step in the second functional, once it is predicted to gain under 4 meV more in the first or 8 meV in the second (16 after its first step), and that gain is counted. One that runs out of steps may have up to 50 meV left. The size correction (after Kumagai and Oba) uses a static permittivity of 9.7 to 11.6 by axis.", "Only its likeliest places were calculated, so a lower one may have been missed.", "A guest that takes a host atom's site, and leaves that atom between the others, can count as this defect too, but the search often misses such forms. The values aren't compared with those of the two as separate defects, which may cost less.", "Every value leaves out spin–orbit coupling, which in r²SCAN hardly changes the host's gap.", "The host was relaxed with its symmetry kept. On a coarser k-mesh that both codes took, VASP's gap with the supercell's PAW files differs from our DFT code's in HSE06 by −0.021 eV (−0.6%), and in DD-RSH-CAM by −0.032 eV (−0.8%).", "DD-RSH-CAM's share of exact exchange comes from the electronic permittivity in r²SCAN, and wasn't made self-consistent. Fitted to the screening in the random-phase approximation on r²SCAN's bands, its inverse range is 1.39 Å⁻¹.", "The search can miss a lower structure. In the quickest 59 settled defects of a random sample, twelve further random starting structures at each charge that they held lowered the least energy at some Fermi level by over 0.1 eV in 8, in r²SCAN's first supercell, and by up to 1.3 eV (26% of that gap). This record's search had no such random structures.", "To scale any error here, 0.1 eV is 2.7% of this crystal's gap in HSE06. The tests and other runs of ours that the methods' notes cite mostly used earlier builds of the programs."], "on r²SCAN": ["At a charge of −4, HSE06's search found another spin lower, by up to 0.97 eV. That may not have been run or counted in r²SCAN, so its energy there may be too high, and a level wrong or missing.", "The band edges are HSE06's, by our DFT code, 3.7 eV apart, with the top placed by VASP. Aligned by the mean electrostatic potential, HSE06's valence-band top lies 0.67 eV below r²SCAN's, and its conduction-band bottom 0.05 eV above r²SCAN's, whose gap is 2.99 eV with the supercell's settings. Unless it is said below, a deep level stays put while those edges move, so its depth changes by that edge's shift.", "The defect's levels aren't settled, since at a charge of +6, +4, −2, −3 and −4 a rearrangement reached the far half of the cell. Started from the same rearrangement, the perfect supercell gains nothing that matters in PBEsol, so the rearrangement is the defect's own, and reaches too far for this cell.", "The study goes on without counting those runs of the defect, so none of the numbers below is settled. That leaves no calculated state at a charge of −2, though one there may be stable. It may lie far lower, so any formation energy below may be far too high, and any charge beyond those that were calculated is a guess. As the Fermi level rises through the gap, the defect's charge goes from +5 to +3, then +2, then 0, then −1. (+5/+3) lies 0.38 eV above the valence-band top and 3.33 eV below the conduction-band bottom. It takes more than one electron at once, but there the charge +4 lies 0.09 eV higher, so near that a negative U isn't shown. (+3/+2) lies 1.90 eV above the valence-band top and 1.81 eV below the conduction-band bottom. (+2/0) lies 2.56 eV above the valence-band top and 1.15 eV below the conduction-band bottom.", "At a charge of +3, with three unpaired electrons and 94% of the atoms' spin on one Cr, it has 6 N at 1.95 to 2.36 Å and 3 Al at 2.30 to 2.36 Å. At a charge of +5, with one unpaired electron and 80% of the atoms' spin on one Cr, it has 4 N at 1.75 to 1.99 Å, and one Al atom has moved 1.9 Å away from it. At a charge of +2, with two unpaired electrons and 93% of the atoms' spin on one Cr, it has 6 N at 1.97 to 2.36 Å and 3 Al at 2.26 to 2.34 Å. At a charge of 0, with four unpaired electrons and 87% of the atoms' spin on one Cr, it has 2 N at 1.91 to 2.22 Å, and one Al atom has moved 1.4 Å away from it. At a charge of −1, with three unpaired electrons and 88% of the atoms' spin on one Cr, it has 2 N at 1.87 to 2.13 Å, and one Al atom has moved 1.2 Å away from it.", "Where the energy is below zero, the defect would form until it had moved the Fermi level.", "At a charge of +2 the defect can capture a hole from the valence-band top, which frees 1.90 eV. Its luminescence isn't settled, since its levels aren't, so these numbers are only for information. The atoms then move, by 1.2 amu^½ Å in mass-weighted distance, and give 0.47 eV to phonons, so the emission peaks at 1.43 eV. Of that relaxation, 0.18 eV is the correction for the cell's size, mostly for the ions' polarisation beyond it. The motion and its forces are only those within the cell. By the forces that set off that motion, the phonons' mean energy is 74 meV, and so the Huang–Rhys factor is 6.4. That makes the band 0.44 eV wide at half its height in the cold, and 0.47 eV at 300 K. The two states' parabolas cross 1.1 eV up, which is the classical barrier to capture without light. Any error in HSE06's gap passes into these energies.", "At a charge of +6, +4, −1, −2, −3 and −4 at least one starting structure didn't settle, or moved atoms too far out for this cell, and is left out. Where Cr has a partly filled d or f shell, its levels are less sure, since r²SCAN misplaces such a shell. The spin isn't settled, since with five unpaired electrons the charge of −1 lies only about 0.08 eV higher than with three. At a charge of +5 the correction for the cell's size is 5.3 eV. It takes the charge as a point, and hasn't been tested here at so high a charge, so what rests on that state is less sure than usual.", "These further numbers aren't settled. States at a charge of +6, +4, −2, −3 and −4 aren't counted, since a rearrangement reached the far half of the cell. If they are counted, then by r²SCAN's own states, at +6, +5, +4, +3, +2, +1, 0, −1, −2, −3 and −4, (+6/+4) lies 0.31 eV above the valence-band top, (+4/+3) lies 1.52 eV above the valence-band top, (0/−3) lies 0.18 eV below the conduction-band bottom, the uncounted state at a charge of −2 misses being stable by 0.21 eV and the uncounted state at a charge of −4 misses being stable by 1.07 eV.", "The chemical potentials rest on energies at 0 K in r²SCAN, by our DFT code, of the elements, the host and any competing phases, each relaxed within its symmetry and searched for lower magnetic states in small cells. Those phases were picked from lists of known and predicted crystals by earlier calculations and learned potentials' estimates, so one may have been missed. Unmeasured cells that seem to be only the host with a little of the guest weren't counted.", "Only the nearest neighbours are listed, so longer bonds may be left out."], "on HSE06": ["The defect's levels aren't settled, since at a charge of +6, +4, −2, −3 and −4 a rearrangement reached the far half of the cell. Started from the same rearrangement, the perfect supercell gains nothing that matters in PBEsol, so the rearrangement is the defect's own, and reaches too far for this cell. The study goes on without counting those runs of the defect, so none of the numbers below is settled. That leaves no calculated state at a charge of −2, though one there may be stable. It may lie far lower, so any formation energy below may be far too high, and any charge beyond those that were calculated is a guess.", "Our DFT code then relaxed the perfect cell and 16 of the defect's structures in HSE06, on the same lattice. The perfect cell's atoms moved by up to 0.01 Å, which gained 0.02 eV, and the defect's structures were given the same moves beforehand. The valence-band top and the gap of 3.73 eV are HSE06's by our DFT code for the crystal's own cell, whose atoms were relaxed likewise, but on a k-mesh and with its symmetry kept. That widened the gap by 0.02 eV.", "At each structure's end our DFT code searched for a lower electronic state, with the net spin free. The atoms were held in that search, so it can miss a state that is lower only once they have moved. At a charge of −4 the state that counts is that search's, with two unpaired electrons, and lies 0.97 eV below the state with no net spin from which the search began, which is part of its gain on relaxing.", "At a charge of +4, with two unpaired electrons and 90% of the atoms' spin on one Cr, it has 4 N at 1.83 to 2.04 Å, and 3 Al atoms have moved 0.9 to 1.0 Å away from it. At a charge of +5, with one unpaired electron and 75% of the atoms' spin on one Cr, it has 4 N at 1.72 to 1.98 Å, and one Al atom has moved 1.9 Å away from it. At a charge of +3, with three unpaired electrons and 84% of the atoms' spin on one Cr, it has 6 N at 1.95 to 2.34 Å and 3 Al at 2.31 to 2.37 Å. At a charge of +2, with two unpaired electrons and 86% of the atoms' spin on one Cr, it has 6 N at 1.98 to 2.33 Å and 3 Al at 2.27 to 2.34 Å. At a charge of 0, with four unpaired electrons and 81% of the atoms' spin on one Cr, it has 2 N at 1.89 to 2.11 Å, and one Al atom has moved 1.4 Å away from it.", "The defect's own relaxation in HSE06 gained 0.06 eV at +6, 0.04 eV at +5, 0.03 eV at +4, 0.03 eV at +3, 0.03 eV at +2, 0.02 eV at +1, 0.13 eV at 0, 0.03 eV at −1, 0.05 eV at −3 and 0.98 eV at −4.", "At a charge of +3 the defect can capture an electron from the conduction-band bottom, which frees 1.89 eV. Its luminescence isn't settled, since its levels aren't, so these numbers are only for information. The atoms then move, by 1.3 amu^½ Å in mass-weighted distance, and give 0.55 eV to phonons, so the emission peaks at 1.34 eV. Of that relaxation, 0.22 eV is the correction for the cell's size, mostly for the ions' polarisation beyond it. The motion and its forces are only those within the cell. By the forces that set off that motion, the phonons' mean energy is 72 meV, and so the Huang–Rhys factor is 7.6. That makes the band 0.47 eV wide at half its height in the cold, and 0.50 eV at 300 K. The two states' parabolas cross 0.83 eV up, which is the classical barrier to capture without light. Any error in HSE06's gap passes into these energies.", "At a charge of +6, +4, −1, −2, −3 and −4 at least one starting structure didn't settle, or moved atoms too far out for this cell, and is left out. Where Cr has a partly filled d or f shell, its levels are less sure, since its starting structures and spins come from semilocal functionals, and a hybrid too can misplace such a shell. That near the valence-band top, and at so high a charge, (+5/+4) and (+4/+3) may not lie in the gap at all, given the error of the correction for the cell's size. At a charge of +5 the correction for the cell's size is 4.2 eV. It takes the charge as a point, and hasn't been tested here at so high a charge, so what rests on that state is less sure than usual.", "These further numbers aren't settled. States at a charge of +6, +4, −2, −3 and −4 aren't counted, since a rearrangement reached the far half of the cell before the hybrid's own relaxation. If they are counted, then by HSE06's own states, at +6, +5, +4, +3, +2, +1, 0, −1, −2, −3 and −4, (+4/+2) lies 1.76 eV below the conduction-band bottom, (0/−3) lies 0.36 eV below the conduction-band bottom, the uncounted state at a charge of +6 misses being stable by 1.09 eV, the uncounted state at a charge of −2 misses being stable by 0.84 eV and the uncounted state at a charge of −4 misses being stable by 1.98 eV.", "Only the nearest neighbours are listed, so longer bonds may be left out."], "on DD-RSH-CAM": ["The defect's levels aren't settled, since at a charge of +6, +4, −2, −3 and −4 a rearrangement reached the far half of the cell. Started from the same rearrangement, the perfect supercell gains nothing that matters in PBEsol, so the rearrangement is the defect's own, and reaches too far for this cell. The study goes on without counting those runs of the defect, so none of the numbers below is settled. That leaves no calculated state at a charge of −2, though one there may be stable. It may lie far lower, so any formation energy below may be far too high, and any charge beyond those that were calculated is a guess.", "Our DFT code then relaxed the perfect cell and 17 of the defect's structures in DD-RSH-CAM, on the same lattice. The perfect cell's atoms moved by up to 0.01 Å, which gained 0.03 eV, and the defect's structures were given the same moves beforehand. The valence-band top and the gap of 4.26 eV are DD-RSH-CAM's by our DFT code for the crystal's own cell, whose atoms were relaxed likewise, but on a k-mesh and with its symmetry kept. That widened the gap by 0.04 eV. DD-RSH-CAM's share of exact exchange falls from 100% at short range to 20% at long range, which is the inverse of the crystal's electronic permittivity, and is half way between at 0.3 Å.", "At each structure's end our DFT code searched for a lower electronic state, with the net spin free. The atoms were held in that search, so it can miss a state that is lower only once they have moved. At a charge of −4 the state that counts is that search's, with two unpaired electrons, and lies 2.26 eV below the state with no net spin from which the search began, which is part of its gain on relaxing.", "Its levels in DD-RSH-CAM aren't settled, since not every run finished soundly.", "That puts (+5/+3) 3.33 eV, (+3/+2) 1.81 eV, (+2/0) 1.15 eV and (0/−1) 0.08 eV below HSE06's conduction-band bottom.", "These further numbers aren't settled. States at a charge of +6, +4, −2, −3 and −4 aren't counted, since a rearrangement reached the far half of the cell before the hybrid's own relaxation. A state at a charge of −3 isn't counted, since another spin lies well below it, for which there is no sound result. A state at a charge of −3 isn't counted, since in the hybrid even the atoms far from the defect moved a long way. If they are counted, then by DD-RSH-CAM's own states, at +6, +5, +4, +3, +2, +1, 0, −1, −2, −3 and −4, (+4/+3) lies 1.91 eV below the conduction-band bottom, (+3/+2) lies 1.66 eV below the conduction-band bottom, (+2/0) lies 1.55 eV below the conduction-band bottom, (0/−3) lies 0.50 eV below the conduction-band bottom, the uncounted state at a charge of +6 misses being stable by 1.52 eV, the uncounted state at a charge of −2 misses being stable by 1.76 eV, the uncounted state at a charge of −4 misses being stable by 3.42 eV, the uncounted state at a charge of −3 misses being stable by 2.29 eV and the uncounted state at a charge of −3 misses being stable by 0.29 eV."]}, "run_times": ["HSE06 single point, with a search for lower states, in our DFT code, 2 runs (72 to 73 atoms): 175 to 525 s each on 8 vCPUs (AMD EPYC).", "HSE06 relaxation, with a search for lower states, in our DFT code, 17 runs (72 to 73 atoms): 117 to 3,485 s each on 8 vCPUs (AMD EPYC, Intel Xeon).", "HSE06 band edges of the host in our DFT code (8 atoms): 15 s on 16 vCPUs (AMD EPYC).", "HSE06 relaxation of the host's own cell in our DFT code (8 atoms): 34 s on 8 vCPUs (AMD EPYC).", "HSE06 band edges of the host in our DFT code (8 atoms): 35 s on 8 vCPUs (Intel Xeon).", "DD-RSH-CAM single point, with a search for lower states, in our DFT code (72 atoms): 261 s on 8 vCPUs (AMD EPYC).", "DD-RSH-CAM relaxation, with a search for lower states, in our DFT code, 18 runs (72 to 73 atoms): 179 to 5,739 s each on 8 vCPUs (AMD EPYC, Intel Xeon).", "DD-RSH-CAM band edges of the host in our DFT code (8 atoms): 25 s on 16 vCPUs (AMD EPYC).", "DD-RSH-CAM relaxation of the host's own cell in our DFT code (8 atoms): 42 s on 8 vCPUs (AMD EPYC).", "DD-RSH-CAM band edges of the host in our DFT code (8 atoms): 39 s on 8 vCPUs (AMD EPYC)."]}